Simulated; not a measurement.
{"formula": "Th4P3S", "space_group": "R-3m", "property": "electric field gradients and quadrupole couplings", "method": {"name": "r²SCAN", "program": "dft", "known_error": "In our tests on 74 crystals, 83 quadrupole couplings of various elements lay typically 10% from the measured ones, and within 25% four times in five, though small ones can be far off."}, "notes": ["The gradients are for atoms at rest. Vzz is the tensor's principal value of largest size. A coupling is the size of eQVzz/h, for the isotope's tabulated quadrupole moment Q (Stone, IAEA, INDC(NDS)-0833, 2021). A site's number counts its element's sites in the structure's order.", "Spin–orbit coupling is left out, which can move the gradients at and beside Th. In our tests it moved some heavy elements' by next to nothing, and Bi's in Bi₂Se₃ by over half.", "We haven't compared a gradient at Th1 and Th2 with measurement, so the known error doesn't cover it."], "caution": "The crystal's structure or ground state is in some doubt; see the notes after the results.", "values": {"sites": {"Th1": {"Vzz_1e21_V_per_m2": 2.25, "asymmetry": 0.0, "isotope": "229Th", "quadrupole_coupling_size_MHz": 169, "highest_NQR_line_MHz": 50.8}, "Th2": {"Vzz_1e21_V_per_m2": -0.37, "asymmetry": 0.0, "isotope": "229Th", "quadrupole_coupling_size_MHz": 27.8, "highest_NQR_line_MHz": 8.35}, "P1": {"Vzz_1e21_V_per_m2": -0.1, "asymmetry": 0.0}, "P2": {"Vzz_1e21_V_per_m2": 0.17, "asymmetry": 0.0}, "S": {"Vzz_1e21_V_per_m2": -0.4, "asymmetry": 0.0, "Vzz_axis": "along c", "isotope": "33S", "quadrupole_coupling_size_MHz": 0.667, "highest_NQR_line_MHz": 0.333}}}, "structure": {"cell": {"a": 4.132, "c": 40.278}, "sites": [["Th", "6c", 0, 0, 0.1251], ["Th", "6c", 0, 0, 0.3757], ["P", "3a", 0, 0, 0], ["P", "6c", 0, 0, 0.249], ["S", "3b", 0, 0, 0.5]], "relaxed_in": "r²SCAN", "starting_structure": "a calculated one from the Alexandria database"}, "ground_state": {"method": "r²SCAN", "program": "dft", "energy_above_hull_meV_per_atom": 6, "magnetic_order": "none"}, "notes_on_the_results": {"notes": ["By Löwdin's projections, S's p orbital along the axis of Vzz holds 1.51 electrons, and the two across it 1.51 each on average. These counts move charge from anions to cations, so they compare only between sites with like neighbours, and to about 0.03 electron. In our tests an imbalance of under 0.2 electron followed the gradient poorly.", "At Th1, Th2, P1 and P2, a coarser mesh of k-points may change the gradient by up to a quarter, or by 0.04 × 10²¹ V/m² where it is small.", "The remaining notes are on the crystal's structure and ground state.", "The crystal lies 6 meV per atom above another structure of this formula, one built by analogy with a form of Th₄As₃S, in space group P2/c."]}, "run_times": {"this_property": ["r²SCAN single point with electric field gradients, 2 runs (8 atoms): 8 s (1,024 k-points) and 19 s (2,000 k-points) on 16 vCPUs (Intel Xeon).", "r²SCAN single point (8 atoms, 432 k-points): 19 s on 4 vCPUs (Intel Xeon).", "Together these used 8.5 vCPU-minutes."]}}